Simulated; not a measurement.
{"formula": "Ti2Mn2Fe2GeSi", "space_group": "P-4m2", "property": "magnetic ground state among collinear orders", "method": {"name": "r²SCAN", "program": "dft", "known_error": "On metals of V to Ni other than oxides and halides in our tests, it told rightly whether a magnet has a net moment or is an antiferromagnet in 82 of 96, made strong magnets' net moments 14% too large on average, and gave moments to 13 of 22 that have no magnetic order. Its competing phases and elements may have used any of our builds. Put on one zero, their energies agreed within 0.13 meV per atom in nine of ten, but about one magnetic run in fifty ended in another state."}, "notes": ["The moments are spins alone, and a site's is that within a sphere whose radius is about 0.4 of its atom's shortest bond.", "A label such as Ti1 counts that element's sites, in the structure's order.", "Moments that are too large can reverse the polarisation's sign, as they do in iron.", "r²SCAN puts the magnetic metals Cr, Fe and Co too low in energy beside many of their compounds, so one that has been made can seem unstable, most of all where that element is among its competing phases.", "In our tests r²SCAN made most magnetic metals' net moments too large, a few by over half. A weak moment can be several times too large, and even a large one may not be real."], "caution": "Some of these results are doubtful; see the notes after them.", "values": {"magnetic_order": "ferrimagnetic", "kind_of_order_is_decided_in_this_method": false, "net_moment_μB_per_formula_unit": 9.19, "magnetisation_T": 1.01, "site_moments_μB": {"Ti1": -0.91, "Ti2": -0.86, "Mn": 3.28, "Fe": 2.48}, "spin_polarisation_at_fermi_level_percent": -25, "list_of_orders": [{"order": "parallel spins on Mn and Fe with Ti1 and Ti2 opposed", "energy_meV_per_magnetic_atom": 0}, {"order": "spins opposed in all of the Fe–Mn pairs at 2.91 Å, none at 2.98 Å and none at 3.08 Å", "energy_meV_per_magnetic_atom": 64}, {"order": "spins opposed in none of the Fe–Mn pairs at 2.91 Å, 1/4 at 2.98 Å and none at 3.08 Å", "energy_meV_per_magnetic_atom": 66}, {"order": "spins opposed in none of the Fe–Mn pairs at 2.91 Å, none at 2.98 Å and all at 3.08 Å", "energy_meV_per_magnetic_atom": 66}]}, "structure": {"cell": {"a": 4.21, "c": 5.991}, "sites": [["Ti", "1a", 0, 0, 0], ["Ti", "1c", 0.5, 0.5, 0.5], ["Mn", "2g", 0, 0.5, 0.257], ["Fe", "2g", 0, 0.5, 0.7432], ["Ge", "1b", 0.5, 0.5, 0], ["Si", "1d", 0, 0, 0.5]], "relaxed_in": "r²SCAN", "starting_structure": "a calculated one from the Open Quantum Materials Database"}, "ground_state": {"method": "r²SCAN", "program": "dft", "energy_above_hull_meV_per_atom": 177}, "notes_on_the_results": {"notes": ["By their coarse meshes of k-points, the list's energies can be several meV off.", "The polarisation is averaged over about 0.1 eV, and is negative since it favours the minority spin.", "The magnetic order is undecided, since the lowest states are too close to rank with confidence. One of them has a net moment of 2.0 μB per formula unit, and the values are for another.", "This is the lowest state found from 14 collinear starts. The list's distances and energies, per Mn or Fe atom, are from rougher runs with fewer k-points, on the structure relaxed from parallel spins. With the two compared states relaxed and with the full k-points, the best other state whose large spins aren't parallel (spins opposed in none of the pairs at 2.91 Å, none at 2.98 Å and all at 3.08 Å) lies 10.9 meV per Mn or Fe atom higher. The best other state turns over less often than the simplest orders do, as with two layers up and two down, or unevenly, as with one spin in four. Against parallel spins, the lowest of the simplest lies at +84 meV per Mn or Fe atom with the full k-points. The list leaves out further states, from +115 up.", "The best other state has relaxed into a structure that differs from the ground state's by a strain of up to 4.3%. A start with parallel spins that is relaxed from there falls into another state of its spins, and reaches no clearly lower form."]}}